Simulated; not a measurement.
{"formula": "BiCrSe3", "space_group": "P2_1/m", "property": "phonon spectrum", "method": {"name": "harmonic phonons by finite displacements in r²SCAN+rVV10", "program": "The DFT code for the forces and phonopy 4.13 for the interpolation, with our own scripts for the force constants and sums", "known_error": "In our tests of r²SCAN on magnetic insulators, mostly with a U, the highest optical frequency at Γ, without any longitudinal shift, was typically 1% from the measured one and at worst 35% (17 crystals), and the entropy, which lacks the spins' part, up to 22% too low (4)."}, "notes": ["The force constants are from frozen waves at 8 distinct wavevectors, on a superlattice that is at least 7 Å across.", "The sums over the modes are given whether or not the crystal survives to each temperature, and leave out anharmonicity, thermal expansion and the spins' part.", "An instability between the calculated wavevectors could be missed, as could a weak one to a uniform strain.", "The Debye temperature is that of a Debye spectrum with the same mean frequency, and can lie far from the usual one, which rests on the sound waves.", "Wavevectors q are in the reciprocal axes of the conventional cell.", "The vibrations are calculated without spin–orbit coupling, which can shift them with such heavy atoms.", "The remaining notes are on the crystal's structure and ground state.", "Without spin–orbit coupling, the gap in r²SCAN+rVV10 of a compound of Pb, Bi or Po can be far wider than the real one, as it is in PbTe and Bi₂Te₃.", "With spin–orbit coupling a gap in r²SCAN+rVV10 is usually too narrow, so it needn't be nearer the real one than the gap without.", "r²SCAN+rVV10 can choose the wrong magnetic order, or give one to a crystal that really has none."], "caution": "Some of these results are doubtful; see the notes after them.", "structure": {"cell": {"a": 6.866, "b": 3.844, "c": 9.473, "beta": 90.4}, "sites": [["Bi", "2e", 0.0803, 0.25, 0.2009], ["Cr", "2e", 0.4256, 0.25, 0.8296], ["Se", "2e", 0.125, 0.25, 0.6557], ["Se", "2e", 0.4416, 0.25, 0.3244], ["Se", "2e", 0.704, 0.25, 0.0123]], "relaxed_in": "r²SCAN+rVV10", "starting_structure": "a calculated one from the Alexandria database"}, "values": {"has_imaginary_modes": false, "highest_frequency_cm-1": 261, "optical_frequencies_at_gamma_cm-1": [43, 53, 59, 65, 82, 83, 92, 93, 110, 127, 131, 138, 148, 154, 158, 160, 166, 176, 181, 189, 194, 217, 221, 224, 238, 256, 257], "frequencies_at_zone_boundary_cm-1": {"q = (0, 0, 1/2)": [13, 15, 30, 42, 51, 58, 66, 81, 83, 90, 95, 104, 128, 135, 138, 146, 153, 159, 161, 166, 175, 183, 189, 194, 216, 221, 223, 241, 257, 261], "q = (1/2, 0, 1/2)": [36, 42, 44, 44, 58, 62, 65, 73, 81, 93, 93, 106, 125, 129, 133, 149, 154, 161, 164, 170, 173, 186, 190, 199, 213, 220, 223, 243, 252, 252], "q = (1/2, 0, 0)": [40, 41, 42, 43, 61, 62, 70, 70, 82, 92, 93, 100, 125, 132, 134, 149, 154, 160, 163, 171, 171, 188, 193, 199, 213, 218, 223, 244, 252, 253], "q = (0, 1/2, 1/2)": [51, 51, 65, 65, 75, 75, 98, 98, 111, 111, 127, 127, 134, 134, 141, 141, 162, 162, 170, 170, 177, 177, 180, 180, 211, 211, 225, 225, 244, 244], "q = (0, 1/2, 0)": [52, 52, 65, 65, 75, 75, 98, 98, 111, 111, 127, 127, 134, 134, 141, 141, 162, 162, 170, 170, 177, 177, 180, 180, 211, 211, 225, 225, 243, 243], "q = (1/2, 1/2, 0)": [54, 54, 56, 56, 70, 70, 97, 97, 112, 112, 125, 125, 136, 136, 142, 142, 159, 159, 168, 168, 170, 170, 186, 186, 212, 212, 230, 230, 244, 244], "q = (1/2, 1/2, 1/2)": [54, 54, 56, 56, 70, 70, 98, 98, 113, 113, 125, 125, 136, 136, 141, 141, 158, 158, 168, 168, 169, 169, 187, 187, 212, 212, 230, 230, 245, 245]}, "dispersion_cm-1": {"(ζ, 0, 0)": {"ζ = 0": [0, 0, 0, 43, 53, 59, 65, 82, 83, 92, 93, 110, 127, 131, 138, 148, 154, 158, 160, 166, 176, 181, 189, 194, 217, 221, 224, 238, 256, 257], "ζ = 1/4*": [14, 26, 39, 44, 54, 63, 63, 76, 83, 88, 97, 108, 126, 130, 136, 147, 154, 159, 162, 171, 176, 185, 190, 195, 215, 222, 222, 242, 252, 255], "ζ = 1/2": [40, 41, 42, 43, 61, 62, 70, 70, 82, 92, 93, 100, 125, 132, 134, 149, 154, 160, 163, 171, 171, 188, 193, 199, 213, 218, 223, 244, 252, 253]}, "(0, ζ, 0)": {"ζ = 0": [0, 0, 0, 43, 53, 59, 65, 82, 83, 92, 93, 110, 127, 131, 138, 148, 154, 158, 160, 166, 176, 181, 189, 194, 217, 221, 224, 238, 256, 257], "ζ = 1/4*": [37, 42, 46, 60, 70, 74, 83, 95, 98, 104, 110, 118, 128, 131, 142, 150, 152, 165, 165, 167, 172, 177, 181, 186, 216, 222, 232, 234, 242, 242], "ζ = 1/2": [52, 52, 65, 65, 75, 75, 98, 98, 111, 111, 127, 127, 134, 134, 141, 141, 162, 162, 170, 170, 177, 177, 180, 180, 211, 211, 225, 225, 243, 243]}, "(0, 0, ζ)": {"ζ = 0": [0, 0, 0, 43, 53, 59, 65, 82, 83, 92, 93, 110, 127, 131, 138, 148, 154, 158, 160, 166, 176, 181, 189, 194, 217, 221, 224, 238, 256, 257], "ζ = 1/4*": [9, 11, 20, 42, 52, 59, 66, 82, 82, 92, 93, 107, 128, 133, 138, 147, 154, 158, 161, 166, 175, 182, 189, 194, 217, 221, 224, 239, 256, 259], "ζ = 1/2": [13, 15, 30, 42, 51, 58, 66, 81, 83, 90, 95, 104, 128, 135, 138, 146, 153, 159, 161, 166, 175, 183, 189, 194, 216, 221, 223, 241, 257, 261]}}, "density_of_states": {"bin_width_cm-1": 20, "percent_of_modes": [0, 2, 11, 9, 9, 7, 11, 10, 14, 8, 5, 8, 7, 0]}, "mean_frequency_cm-1": 141, "mean_frequency_by_element_cm-1": {"Bi": 84, "Cr": 205, "Se": 139}, "debye_temperature_of_the_mean_frequency_K": 271, "widest_gap_cm-1": 11, "branch_groups": [{"branches": 24, "range_cm-1": [0, 199], "kinetic_energy_percent": {"Se": 70, "Bi": 25}}, {"branches": 6, "range_cm-1": [210, 261], "kinetic_energy_percent": {"Cr": 79, "Se": 20}}], "zero_point_energy_meV_per_atom": 26.2, "vibrational_free_energy_meV_per_atom": {"50 K": 25, "100 K": 20, "200 K": -3, "298 K": -38, "600 K": -187, "1000 K": -445}, "vibrational_entropy_J_per_K_mol_atoms": {"50 K": 5.4, "100 K": 14.8, "200 K": 29.0, "298 K": 38.3, "600 K": 55.3, "1000 K": 68.0}, "isochoric_heat_capacity_J_per_K_mol_atoms": {"50 K": 9.2, "100 K": 17.6, "200 K": 22.6, "298 K": 23.8, "600 K": 24.7, "1000 K": 24.8}, "isochoric_specific_heat_at_298_K_J_per_g_K": 0.239, "mean_on_site_force_constant_N_per_m": {"Bi": 120, "Cr": 138, "Se": 100}, "rms_displacement_along_one_axis_at_298_K_Å": null, "rms_displacement_along_one_axis_at_0_K_Å": null, "rms_displacement_by_axis_at_298_K_Å": null}, "ground_state": {"method": "r²SCAN+rVV10", "program": "dft", "energy_above_hull_meV_per_atom": 60, "magnetic_order": "ferromagnetic"}, "notes_on_the_results": {"notes": ["No Born charges could be had, so the LO–TO splitting is left out near Γ, and the top of each band of modes may be too low. So may the highest frequency, and any gap between the bands may be too wide or not be real.", "No mode is imaginary at the wavevectors that were calculated. Between them the interpolation dips to 10i cm⁻¹ in a few modes, which is probably its own error. Calculated directly at q = (1/6, 0, −1/6), where it gave 10i, the lowest mode is 16 cm⁻¹.", "The zone's boundary is listed only where a wave doubles the cell. The softest mode there has 46% of its kinetic energy on Se, 43% on Bi and 10% on Cr, and moves the atoms mostly along b.", "The displacements are unsettled and may be far off, and the sums at 50 to 200 K are less sure than the rest, since they rest on the longest waves, which the interpolation makes too soft.", "The forces are those of its calculated ferromagnetic order at 0 K.", "The dispersion's lines are in the reciprocal axes of the conventional cell, and run from Γ up to the wave that doubles the primitive cell. A point with * is interpolated, which is least sure for the lowest branches, and can make a real mode imaginary. On a superlattice under 10 Å across, a low mode with * can be off by half or more, as one was in our test of HfVGe. Here the interpolation may well make the lowest modes too soft. Without the LO–TO splitting, its longitudinal modes may be too low at ζ = 0, and any interpolated point is less sure.", "The remaining notes are on the crystal's structure and ground state.", "The crystal lies 60 meV per atom above another structure of this formula, one built by analogy with a form of CrSbSe₃, in space group Pnma."]}, "run_times": {"this_property": ["r²SCAN+rVV10 single point, 94 runs (spin-polarised): from 23 s (10 atoms, 216 k-points) to 9.7 min (60 atoms, 36 k-points) on 16 vCPUs (AMD EPYC), summing to 3.7 h.", "PBEsol+U single point, 12 runs (10 atoms, spin-polarised): from 10 s (24 k-points, light settings) to 23 s (36 k-points) on 4 vCPUs (AMD EPYC), summing to 3.4 min.", "PBEsol+U search for the lowest filling of the orbitals, 2 runs (10 atoms, 12 k-points, spin-polarised, light settings): 8 to 11 s each on 4 vCPUs (AMD EPYC).", "PBEsol+U relaxation, 2 runs (10 atoms, spin-polarised): 28 s (360 k-points, 2 steps) and 38 s (144 k-points, 9 steps) on 16 vCPUs (AMD EPYC).", "PBEsol+U single point with band energies, 4 runs (10 atoms, 360 k-points, spin-polarised): from 25 s (bands at 84 k-points) to 36 s (bands at 40 k-points) on 16 vCPUs (AMD EPYC), summing to 1.9 min.", "phonopy, phonon spectrum and thermal properties from given force constants (10 atoms): 2 s on 4 vCPUs (AMD EPYC).", "phonopy, phonon density of states from given force constants (10 atoms): 2 s on 4 vCPUs (AMD EPYC).", "phonopy, phonon dispersion from given force constants (10 atoms): 2 s on 4 vCPUs (AMD EPYC).", "Together these used 60 vCPU-hours."]}}